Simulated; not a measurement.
{"material": "I4/m Hf₅Te₄(110) on I4₁md NbP(001)", "family": "joints between two conductors", "design": {"substrate": "NbP", "film": "Hf5Te4", "fit": 1}, "method": "One abrupt interface between two stoichiometric slabs in vacuum, at 0 K, with the film strained to the substrate. Indices are on the axes of each space group's standard setting. Each crystal was relaxed beforehand in r²SCAN+rVV10 in VASP. The learned potential PET-MAD ranked its faces and endings, and with D3 chose the arrangement, and but for magnetic metals and some other magnets set the film's thinning and inner displacements and each slab's far face, which DFT holds as they are. On earlier builds of our DFT code (PAW, 480 eV, dipole correction), r²SCAN+rVV10 first relaxed up to 6 Å on each side of the interface, and the same atoms of each slab alone, for up to three pairs of endings. The reported pair is the one that then had the highest work of separation less the cost of its two cuts, which is the potential's less what the bare slabs gain in DFT. The (001) of NbP is cut with its metal outermost. Wherever its bare slab's outer plane isn't yet wholly of P, the method starts that slab again with its outer bilayer slid and turned over, so that each Nb lies over an atom of P in the next bilayer, and each P over one of Nb. The film is then joined to the substrate again. PET-MAD, with D3, tries 48 placings of the two relaxed slabs as rigid bodies, and r²SCAN+rVV10 relaxes the best. That cell ends 0.21 J/m² below the first, so it's reported, and its positions from the learned potential are that placing's. In the reported joined cell, NbP's outer plane is wholly of P. The other bare slab is the search's own, and may not be its lowest.", "check_against_measurements": {"summary": "The works were compared with published values for 30 pairs. The 6 pairs of solid elements, whose values rest on estimated surface energies, were 0.27 J/m² off (root mean square), but the 24 of a metal on a carbide, nitride or boride, mostly measured as liquid drops and then raised by 28% (the median by which the solid metals' calculated surface energies exceed their liquids' measured surface tensions), were 1.3 J/m² too high on average, and their differences hardly beat predicting none (1.15 against 1.26 J/m²). The work functions of 41 faces, nearly all of elements, were 0.31 eV off, and 0.11 eV too low on average. Works between other compounds, and the distance, are unchecked. About a fifth of the library was added after this comparison: most of its magnets, ordered alloys and semimetals, every crystal of over 24 atoms, and those with Pr, Nd or a noble gas.", "properties": {"work of separation": {"bar": "missed, with an error in a change of 1.18 J/m², against a bar of 0.45 and 1.44 for predicting no change", "least_change_taken_as_resolved": "1.45 J/m²"}, "contact potential": {"bar": "missed, with an error in a change of 0.41 eV, against a bar of 0.30 and 0.82 for predicting no change", "least_change_taken_as_resolved": "0.45 eV"}}}, "warnings": ["Nothing tests how far the two crystals would react in time, or whether this interface could be grown. Other faces, endings or oxygen contents can give very different values."], "caution": "Some of these results are doubtful; see the notes after them.", "substrate": {"formula": "NbP", "space_group": "I4_1md", "lattice_lengths_A": [3.334, 3.334, 11.399], "face": "(001)", "cells_in_the_ending": 1, "outer_planes_before_relaxing": "Nb, P at 0.9 Å, Nb at 2.8 Å", "on_the_relaxed_bare_face": "each element's outermost atom lies at a depth of 0.0 Å for P and 0.9 Å for Nb", "bare_work_function_eV": 4.6}, "film": {"formula": "Hf5Te4", "space_group": "I4/m", "lattice_lengths_A": [10.664, 10.664, 3.773], "face": "(110)", "cells_in_the_ending": 1, "outer_planes_before_relaxing": "HfTe, Te at 0.8 Å, Hf at 2.1 Å, Hf at 2.5 Å", "on_the_relaxed_bare_face": "each element's outermost atom lies at a depth of 0.0 Å for Te and 0.4 Å for Hf", "note": "The lattice lengths are the unstrained crystal's, and the bare levels the strained film's.", "bare_work_function_eV": 3.47}, "fit": "4 cells of Hf₅Te₄(110) on 10 of NbP(001), with [001] along [2-10], in 111.2 Å² and 172 atoms; the film is strained by −1.1% and −1.2% in the plane and +1.0% along its normal", "values": {"work_of_separation_J_per_m2": 1.19, "shortest_distance_across_A": 2.53, "contact_potential_eV": -1.13}, "standard_errors": {}, "definitions": {"work_of_separation_J_per_m2": "The energy to part the interface into two relaxed slabs, with the film still strained.", "shortest_distance_across_A": "The shortest distance between an atom of the substrate and one of the film.", "contact_potential_eV": "The film's work function less the substrate's, on the bare faces that join."}, "search": ["the learned potential PET-MAD, with D3's dispersion, relaxed 32 placings, and has a work of separation of 2.56 J/m² for the first joined cell, against its own bare slabs", "NbP ends, before relaxing and in one cell of its face, in Nb, P at 0.9 Å, Nb at 2.8 Å", "Hf₅Te₄ ends, before relaxing and in one cell of its face, in HfTe, Te at 0.8 Å, Hf at 2.1 Å, Hf at 2.5 Å"], "other_endings": [], "bonding": "shortest distance across 2.53 Å (Hf–P, the film's atom first); contacts within 1.17 times their covalent radii and 0.7 Å of both atoms' shortest: Hf–P 6.3 per nm² at 2.53–3.14 Å, Hf–Nb 1.8 per nm² at 3.04–3.30 Å", "structure": {"cell_A": [[3.334, 6.669, 0.0], [-13.337, 6.669, 0.0], [0.0, 0.0, 40.96]], "symbols": "P Nb P Nb P Nb P Nb P Nb P Nb P Nb P Nb P Nb P Nb P Nb P Nb P Nb P Nb P Nb P Nb P Nb P Nb P Nb P Nb P Nb P Nb P Nb P Nb P Nb P Nb P Nb P Nb P Nb P Nb P Nb P Nb P Nb P Nb P Nb P Nb P Nb P Nb P Nb P Nb P Nb P Nb P Nb P Nb P Nb P Nb P Nb P Nb P Nb P Nb Te Hf Te Hf Hf Hf Te Hf Te Te Hf Te Hf Hf Hf Te Hf Te Te Hf Te Hf Hf Hf Te Hf Te Te Hf Te Hf Hf Hf Te Hf Te Te Hf Te Hf Hf Hf Te Hf Te Te Hf Te Hf Hf Hf Te Hf Te Te Hf Te Hf Hf Hf Te Hf Te Te Hf Te Hf Hf Hf Te Hf Te", "substrate_atoms": 100, "positions_from_the_learned_potential_A": [[-8.34, 8.33, 6.77], [-6.67, 9.99, 7.65], [-10.0, 8.33, 9.59], [-8.33, 10.0, 10.56], [-10.0, 6.67, 12.45], [-8.34, 8.34, 13.39], [-8.34, 6.67, 15.29], [-6.67, 8.34, 16.17], [-10.0, 11.67, 18.88], [1.67, 6.67, 18.02], [-8.34, 11.66, 6.77], [-10.0, 6.66, 7.65], [-10.0, 11.66, 9.59], [-11.67, 6.66, 10.56], [-10.0, 10.0, 12.45], [-8.34, 11.67, 13.39], [-8.34, 10.0, 15.29], [-10.0, 5.0, 16.17], [-3.33, 5.0, 18.88], [-5.0, 10.0, 18.02], [-5.0, 4.99, 6.77], [-3.33, 6.66, 7.65], [-6.67, 4.99, 9.59], [-5.0, 6.66, 10.56], [-6.67, 3.33, 12.45], [-5.0, 5.0, 13.39], [-5.0, 3.33, 15.29], [-3.33, 5.0, 16.17], [0.0, 5.0, 18.88], [-1.67, 6.67, 18.02], [-5.0, 8.33, 6.77], [-3.33, 9.99, 7.65], [-6.67, 8.33, 9.59], [-5.0, 10.0, 10.56], [-6.67, 6.67, 12.45], [-5.0, 8.34, 13.39], [-5.0, 6.67, 15.29], [-3.33, 8.34, 16.17], [-6.67, 8.34, 18.88], [-8.34, 10.0, 18.02], [-8.34, 4.99, 6.77], [-6.67, 6.66, 7.65], [-6.67, 11.66, 9.59], [-8.33, 6.66, 10.56], [-6.67, 10.0, 12.45], [-8.34, 5.0, 13.39], [-5.0, 10.0, 15.29], [-6.67, 5.0, 16.17], [-3.33, 1.67, 18.88], [-1.67, 3.34, 18.02], [-1.67, 4.99, 6.77], [0.0, 6.66, 7.65], [-3.33, 4.99, 9.59], [-1.67, 6.66, 10.56], [-3.33, 3.33, 12.45], [-1.67, 5.0, 13.39], [-1.67, 3.33, 15.29], [0.0, 5.0, 16.17], [-10.0, 5.0, 18.88], [-11.67, 6.67, 18.02], [-1.67, 8.33, 6.77], [-3.33, 3.33, 7.65], [-3.33, 8.33, 9.59], [-5.0, 3.33, 10.56], [-3.33, 6.67, 12.45], [-1.67, 8.34, 13.39], [-1.67, 6.67, 15.29], [-3.33, 1.67, 16.17], [0.0, 1.67, 18.88], [-5.0, 3.34, 18.02], [-11.67, 8.33, 6.77], [-10.0, 9.99, 7.65], [0.0, 1.66, 9.59], [-11.67, 10.0, 10.56], [-13.34, 6.67, 12.45], [-11.67, 8.34, 13.39], [-11.67, 6.67, 15.29], [-10.0, 8.34, 16.17], [-3.33, 8.34, 18.88], [-5.0, 6.67, 18.02], [1.67, 4.99, 6.77], [-10.0, 13.33, 7.65], [0.0, 4.99, 9.59], [1.67, 6.66, 10.56], [-0.0, 3.33, 12.45], [1.67, 5.0, 13.39], [-11.67, 10.0, 15.29], [-10.0, 11.67, 16.17], [-6.67, 5.0, 18.88], [-8.33, 6.67, 18.02], [-1.67, 1.66, 6.77], [0.0, 3.33, 7.65], [0.0, 8.33, 9.59], [-1.67, 3.33, 10.56], [-0.0, 6.67, 12.45], [-1.67, 1.67, 13.39], [1.67, 6.67, 15.29], [0.0, 1.67, 16.17], [-10.0, 8.34, 18.88], [1.67, 3.34, 18.02], [-10.66, 7.35, 34.19], [-2.09, 3.07, 33.78], [2.31, 7.12, 33.47], [-8.79, 12.67, 32.06], [-1.63, 4.92, 31.56], [-0.31, 2.18, 31.2], [-11.38, 7.7, 29.83], [-7.02, 11.79, 29.13], [1.62, 7.47, 29.05], [-8.21, 12.39, 26.56], [0.43, 8.07, 26.47], [-0.21, 2.14, 25.78], [-11.3, 7.68, 24.4], [-2.46, 3.26, 24.05], [2.24, 7.16, 23.58], [-8.9, 12.73, 22.15], [-9.52, 6.79, 21.83], [-0.93, 2.5, 21.43], [-1.49, 9.02, 34.19], [-6.26, 11.4, 33.78], [-5.19, 8.79, 33.47], [-2.96, 7.67, 32.06], [-9.14, 6.59, 31.56], [-4.48, 10.51, 31.2], [-2.21, 9.37, 29.83], [-1.18, 6.78, 29.13], [-5.88, 9.13, 29.05], [-2.37, 7.39, 26.56], [-7.07, 9.74, 26.47], [-4.38, 10.47, 25.78], [-2.13, 9.35, 24.4], [-6.63, 11.6, 24.05], [-5.27, 8.83, 23.58], [-3.07, 7.73, 22.15], [-0.35, 8.46, 21.83], [-5.1, 10.83, 21.43], [-9.0, 10.69, 34.19], [-0.43, 6.4, 33.78], [0.64, 3.78, 33.47], [-10.46, 9.33, 32.06], [0.03, 8.26, 31.56], [1.35, 5.51, 31.2], [-9.71, 11.04, 29.83], [-8.68, 8.45, 29.13], [-0.05, 4.13, 29.05], [-9.88, 9.05, 26.56], [-1.24, 4.73, 26.47], [1.46, 5.47, 25.78], [-9.63, 11.01, 24.4], [-0.8, 6.6, 24.05], [0.57, 3.83, 23.58], [-10.57, 9.4, 22.15], [-7.85, 10.12, 21.83], [0.74, 5.83, 21.43], [-3.16, 5.69, 34.19], [-7.93, 8.07, 33.78], [-6.86, 5.45, 33.47], [-4.63, 4.33, 32.06], [-7.47, 9.92, 31.56], [-6.15, 7.18, 31.2], [-3.87, 6.04, 29.83], [-2.85, 3.45, 29.13], [-7.55, 5.8, 29.05], [-4.04, 4.05, 26.56], [-8.74, 6.4, 26.47], [-6.05, 7.14, 25.78], [-3.8, 6.01, 24.4], [-8.3, 8.26, 24.05], [-6.93, 5.5, 23.58], [-4.73, 4.4, 22.15], [-2.01, 5.12, 21.83], [-6.77, 7.5, 21.43]], "relaxed_positions_A": [[-8.34, 8.33, 6.77], [-6.67, 9.99, 7.65], [-10.0, 8.33, 9.59], [-8.33, 10.0, 10.56], [-10.0, 6.67, 12.45], [-8.34, 8.34, 13.39], [-8.34, 6.67, 15.28], [-6.67, 8.36, 16.14], [-9.99, 11.64, 18.97], [1.67, 6.64, 18.04], [-8.34, 11.66, 6.77], [-10.0, 6.66, 7.65], [-10.0, 11.66, 9.59], [-11.67, 6.66, 10.56], [-10.0, 10.0, 12.45], [-8.34, 11.67, 13.39], [-8.35, 10.0, 15.29], [-10.01, 5.0, 16.18], [-3.33, 5.02, 18.97], [-5.0, 10.02, 18.05], [-5.0, 4.99, 6.77], [-3.33, 6.66, 7.65], [-6.67, 4.99, 9.59], [-5.0, 6.66, 10.56], [-6.67, 3.33, 12.45], [-5.0, 5.0, 13.39], [-4.99, 3.34, 15.29], [-3.33, 5.01, 16.18], [-0.06, 4.98, 18.88], [-1.65, 6.68, 18.06], [-5.0, 8.33, 6.77], [-3.33, 9.99, 7.65], [-6.67, 8.33, 9.59], [-5.0, 10.0, 10.56], [-6.67, 6.67, 12.45], [-5.0, 8.34, 13.39], [-5.0, 6.67, 15.29], [-3.34, 8.35, 16.17], [-6.7, 8.37, 18.79], [-8.36, 10.01, 18.06], [-8.34, 4.99, 6.77], [-6.67, 6.66, 7.65], [-6.67, 11.66, 9.59], [-8.33, 6.66, 10.56], [-6.67, 10.0, 12.45], [-8.34, 5.0, 13.39], [-5.0, 10.01, 15.29], [-6.66, 5.0, 16.15], [-3.32, 1.66, 18.9], [-1.69, 3.34, 18.0], [-1.67, 4.99, 6.77], [0.0, 6.66, 7.65], [-3.33, 4.99, 9.59], [-1.67, 6.66, 10.56], [-3.33, 3.33, 12.45], [-1.67, 5.0, 13.39], [-1.68, 3.34, 15.28], [-0.01, 5.0, 16.16], [-10.06, 5.07, 18.99], [-11.69, 6.68, 18.0], [-1.67, 8.33, 6.77], [-3.33, 3.33, 7.65], [-3.33, 8.33, 9.59], [-5.0, 3.33, 10.56], [-3.33, 6.67, 12.45], [-1.67, 8.34, 13.39], [-1.67, 6.68, 15.29], [-3.34, 1.67, 16.17], [0.0, 1.67, 18.77], [-5.01, 3.35, 18.03], [-11.67, 8.33, 6.77], [-10.0, 9.99, 7.65], [0.0, 1.66, 9.59], [-11.67, 10.0, 10.56], [-13.34, 6.67, 12.45], [-11.67, 8.34, 13.39], [-11.68, 6.66, 15.29], [-10.01, 8.33, 16.17], [-3.32, 8.36, 18.85], [-4.99, 6.71, 18.02], [1.67, 4.99, 6.77], [-10.0, 13.33, 7.65], [0.0, 4.99, 9.59], [1.67, 6.66, 10.56], [0.0, 3.33, 12.45], [1.67, 5.0, 13.39], [-11.67, 10.0, 15.29], [-10.01, 11.67, 16.19], [-6.65, 5.03, 18.81], [-8.33, 6.65, 18.0], [-1.67, 1.66, 6.77], [0.0, 3.33, 7.65], [0.0, 8.33, 9.59], [-1.67, 3.33, 10.56], [0.0, 6.67, 12.45], [-1.67, 1.67, 13.39], [1.66, 6.67, 15.29], [-0.01, 1.67, 16.13], [-9.98, 8.31, 18.97], [1.66, 3.34, 18.01], [-10.65, 7.32, 34.17], [-2.08, 3.04, 33.76], [2.32, 7.09, 33.45], [-8.78, 12.64, 32.04], [-1.62, 4.89, 31.54], [-0.3, 2.15, 31.18], [-11.36, 7.67, 29.81], [-7.0, 11.76, 29.11], [1.63, 7.44, 29.03], [-8.2, 12.36, 26.54], [0.44, 8.04, 26.45], [-0.17, 2.11, 25.84], [-11.23, 7.65, 24.37], [-2.44, 3.25, 24.01], [2.27, 7.18, 23.65], [-8.84, 12.71, 22.17], [-9.65, 6.71, 21.02], [-0.95, 2.48, 21.54], [-1.48, 8.99, 34.17], [-6.25, 11.37, 33.76], [-5.18, 8.76, 33.45], [-2.95, 7.64, 32.04], [-9.12, 6.56, 31.54], [-4.47, 10.48, 31.18], [-2.19, 9.34, 29.81], [-1.17, 6.76, 29.11], [-5.87, 9.11, 29.03], [-2.36, 7.36, 26.54], [-7.06, 9.71, 26.45], [-4.36, 10.44, 25.77], [-2.07, 9.3, 24.37], [-6.63, 11.54, 23.94], [-5.28, 8.77, 23.6], [-3.03, 7.61, 22.19], [-0.41, 8.33, 21.39], [-4.97, 10.72, 21.53], [-8.98, 10.66, 34.17], [-0.41, 6.37, 33.76], [0.65, 3.76, 33.45], [-10.45, 9.3, 32.04], [0.05, 8.23, 31.54], [1.37, 5.48, 31.18], [-9.7, 11.01, 29.81], [-8.67, 8.42, 29.11], [-0.04, 4.1, 29.03], [-9.86, 9.03, 26.54], [-1.23, 4.7, 26.45], [1.48, 5.43, 25.8], [-9.58, 10.98, 24.39], [-0.77, 6.53, 23.99], [0.59, 3.77, 23.61], [-10.42, 9.34, 22.13], [-7.78, 10.28, 21.03], [0.89, 5.79, 21.59], [-3.15, 5.66, 34.17], [-7.92, 8.04, 33.76], [-6.85, 5.42, 33.45], [-4.61, 4.3, 32.04], [-7.46, 9.9, 31.54], [-6.14, 7.15, 31.18], [-3.86, 6.01, 29.81], [-2.84, 3.42, 29.11], [-7.54, 5.77, 29.03], [-4.03, 4.02, 26.54], [-8.73, 6.37, 26.45], [-6.03, 7.09, 25.82], [-3.79, 5.95, 24.4], [-8.28, 8.24, 24.02], [-6.91, 5.46, 23.59], [-4.59, 4.31, 22.12], [-1.89, 5.17, 21.1], [-6.88, 7.49, 21.55]], "largest_force_eV_per_A": 0.073}, "notes_on_the_results": {"warnings": ["The joined cell has rearranged, moving an atom of Nb in NbP by 2.0 Å, and another search could end elsewhere.", "Alone, the slab of NbP has rearranged, moving an atom of Nb by 2.0 Å, much as in the joined cell. Its bare levels are that slab's, and the work is measured against it.", "The new slab is one more start, and not a search of the face's reconstructions, and the second joined cell is one more placing. A lower joined cell would have a higher work, and could have another line-up and dipole. The comparison with measurements had each search's own bare slabs and joined cell, so it doesn't test a work that is found this way."]}, "run_times": ["structure search with the learned potential PET-MAD and D3 (172 atoms): 164 s on 16 vCPUs (Intel Xeon).", "r²SCAN+rVV10 relaxation of a slab in our DFT code, 3 runs (72 to 172 atoms): 120 to 1,235 s each on 16 vCPUs (Intel Xeon).", "r²SCAN+rVV10 single point of a slab in our DFT code, 3 runs (72 to 172 atoms): 97 to 680 s each on 16 vCPUs (Intel Xeon).", "r²SCAN+rVV10 single point of a slab in our DFT code, 2 runs (172 atoms): 154 to 193 s each on 16 vCPUs (AMD EPYC).", "r²SCAN+rVV10 single point of a slab in our DFT code, 3 runs (72 to 100 atoms): 38 to 79 s each on 8 vCPUs (AMD EPYC).", "r²SCAN+rVV10 relaxation of a slab in our DFT code (100 atoms): 87 s on 8 vCPUs (AMD EPYC).", "search of a film's placings with the learned potential PET-MAD and D3 (172 atoms): 57 s on 16 vCPUs (Intel Xeon).", "r²SCAN+rVV10 relaxation of a slab in our DFT code (172 atoms): 543 s on 16 vCPUs (Intel Xeon)."]}